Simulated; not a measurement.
{"formula": "KCaF3", "space_group": "Pnma", "property": "point defect", "of": {"defect": "F vacancy", "site": ["F", "4c", 0.4719, 0.25, 0.5831]}, "method": {"name": "HSE06 supercell at one k-point, with the atoms held where r²SCAN left them after a search in PBEsol, and corrected for its size", "program": "VASP 6.6.1, with our DFT code for the band gap and the permittivities, and pydefect 0.10.1 for the correction", "known_error": "Seven anion vacancies' levels were 0.5 eV from measured ones on average."}, "notes": ["The remaining notes are on the crystal's structure and ground state.", "The gap of a halide in r²SCAN is typically 25 to 35% too narrow, by our tests."], "caution": "Some of these results are doubtful; see the notes after them.", "values": {"host_band_gap_eV": 8.96, "stable_charges": [1, 0, -1], "transition_levels": [{"charges": "+1/0", "above_valence_band_eV": 6.99, "below_conduction_band_eV": 1.97}, {"charges": "0/-1", "above_valence_band_eV": 8.4, "below_conduction_band_eV": 0.57}]}, "structure": {"cell": {"a": 6.227, "b": 8.697, "c": 6.113}, "sites": [["K", "4c", 0.0422, 0.25, 0.4891], ["Ca", "4a", 0, 0, 0], ["F", "4c", 0.4719, 0.25, 0.5831], ["F", "8d", 0.2096, 0.5443, 0.708]], "relaxed_in": "r²SCAN", "starting_structure": "a calculated one from the Materials Project"}, "ground_state": {"method": "r²SCAN", "program": "our DFT code", "energy_above_hull_meV_per_atom": 1, "magnetic_order": "none"}, "notes_on_the_results": {"notes": ["Charges from +1 to −1 were calculated, in a supercell of 80 atoms whose images lie 12.2 Å apart. There, at one mean-value k-point, away from Γ, VASP relaxed seven defect structures with PBEsol, and then, with r²SCAN, the best at each charge that the defect held. A relaxation stops, often at its first step in the second functional, once it is predicted to gain under 4 meV more in the first or 8 meV in the second, and that gain is counted. One that runs out of steps may have up to 50 meV left. The size correction (after Kumagai and Oba) uses a static permittivity of 7.2 to 10.0 by axis. Of two sites it is on the one that is lowest at a charge of +1, by 0.01 eV in PBEsol. Its other charges were started only there, and on another site its levels may differ.", "VASP then ran HSE06 on three of the defect's structures and on the perfect cell, with the atoms held. Those are the states that were stable in r²SCAN or might become so, and the hybrid hasn't tested any other charge. The valence-band top is the perfect cell's highest level, moved by r²SCAN's step from its k-point to the true top, and the gap of 9.0 eV is HSE06's by our DFT code.", "As the Fermi level rises through the gap, the defect's charge goes from +1 to 0, then −1. (+1/0) lies 6.99 eV above the valence-band top and 1.97 eV below the conduction-band bottom. (0/−1) lies 8.40 eV above the valence-band top and 0.57 eV below the conduction-band bottom.", "Counting from the valence-band top, the study from r²SCAN's energies, in the same gap, has (+1/0) at 6.85 eV; (0/−1) at 8.43 eV.", "At a charge of +1, its 2 nearest Ca (at first 2.24 Å away) move about 0.15 Å outwards, and its nearest K (at first 2.65 Å away) moves about 0.2 Å outwards. At a charge of 0, with one unpaired electron and 72% of the atoms' spin on two K and two Ca, its 2 nearest Ca (at first 2.24 Å away) move about 0.05 Å inwards, and its nearest K (at first 2.65 Å away) moves about 0.1 Å outwards. At a charge of −1, its 2 nearest Ca (at first 2.24 Å away) move about 0.1 Å inwards, and its nearest K (at first 2.65 Å away) moves about 0.2 Å outwards.", "In the study in r²SCAN, the last electron at a charge of −1 is bound hardly more deeply, if at all, than one that traps itself in the perfect crystal, which gains 0.39 eV with its self-interaction avoided. So it may belong or pass to the host, and that charge may not be stable. HSE06 often makes so wide a gap too narrow, by a few tenths of an eV or, in the widest, by over 2 eV, so levels may lie further from one edge or both than is given, and one just inside the true gap may be missed.", "The remaining notes are on the crystal's structure and ground state.", "Learned potentials relaxed some other structures of this formula and put them higher, and DFT didn't calculate them, so one may still be lower."]}, "run_times": {"this_property": ["Our DFT code, r²SCAN single point (20 atoms, 36 k-points): 8 s on 4 vCPUs (AMD EPYC).", "Our DFT code, HSE06 single point with band energies (20 atoms, 3×3×3 k-mesh, bands at 2 k-points): 80 s on 16 vCPUs (AMD EPYC).", "Our DFT code, r²SCAN single point with band energies (20 atoms, 64 k-points, bands at 4 k-points): 18 s on 4 vCPUs (AMD EPYC).", "Our DFT code, r²SCAN DFPT Γ-point phonons, permittivity and Born charges with their ground state (20 atoms, 36 k-points, further k-points of its own for the field's response): 34 s on 16 vCPUs (AMD EPYC).", "pydefect, finite-size charge corrections, 8 runs: 2 to 3 s each on 4 vCPUs, summing to 19 s.", "Its runs, timed or not, include those on the perfect crystal, and the semilocal search for the defect's structures."]}}